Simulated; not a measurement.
{"formula": "BaTiO3", "space_group": "P4mm", "property": "a calculation that gave no result", "of": {"calculation": "a search for hops in a learned potential", "settings": {"ion": "O", "by": "interstitial"}}, "method": {"name": "a search for hops in a learned potential, for the crystal as relaxed in r²SCAN", "program": "UPET 0.3.1, and the DFT code"}, "notes": ["The remaining notes are on the crystal's structure and ground state.", "The gap in r²SCAN is typically 20 to 30% too narrow, by our tests."], "structure": {"cell": {"a": 3.972, "c": 4.113}, "sites": [["Ba", "1a", 0, 0, 0], ["Ti", "1b", 0.5, 0.5, 0.4819], ["O", "1b", 0.5, 0.5, 0.0391], ["O", "2c", 0.5, 0, 0.5221]], "relaxed_in": "r²SCAN", "starting_structure": "a measured one from the Crystallography Open Database"}, "ground_state": {"method": "r²SCAN", "program": "dft", "energy_above_hull_meV_per_atom": 0, "magnetic_order": "none"}, "notes_on_the_results": {"notes": ["No barrier is given for interstitial O, since the search in the learned potential failed to reach the saddle of a hop that may decide the barrier, and a second search, in PET-OMat, gave no sound path either. So DFT had no sound path to calculate. The search ran in the learned potential PET-MAD, in a supercell of 80 atoms that repeats every 11.2 Å, with the crystal's lattice held. The interstitial and its saddles were then relaxed again in a cell of 320 atoms (15.9 Å), whose energies are given. The potential has no notion of charge. In PET-MAD the perfect supercell is slightly unstable: relaxed from small random shifts, its atoms end up to 0.08 Å from their sites, and its energy falls by 1.3 meV per atom, or 0.11 eV in all. The hops are those of the distorted supercell, with one of each kind standing for the rest. The interstitial can rest in several forms. Form A is at (0.37, 0.50, 0.91), with 1 Ti at 1.97 Å and 1 O at 1.43 Å. Form B, which is as low, is at (0.35, 0.50, 0.13), with 1 Ti at 1.93 Å and 1 O at 1.43 Å. Form C, which is 0.08 eV higher, is at (0.11, 0.34, 0.52), with 1 Ti at 1.92 Å and 1 O at 1.44 Å. Form D, which is 0.15 eV higher, is at (0.12, 0.50, 0.70), with 1 Ti at 1.92 Å and 1 O at 1.43 Å. Energies are counted from the interstitial's lowest form. The interstitial's lowest hops are one from form A to form B, of 0.73 Å along ⟨101⟩, with its saddle at 0.12 eV; another from form A to form B, of 0.73 Å along ⟨101⟩, at 0.12 eV (0.29 in the smaller cell); one from form B to form C, of 2.72 Å, at 0.37 eV; one from form C to form D, in which 2 atoms move together, by 0.90 and 0.78 Å, at 0.39 eV; another from form B to form C, of 2.72 Å, at 0.39 eV. Of 40 candidate hops, 15 were followed to a saddle. As the potential relaxes them, without DFT, the hops that it followed to a saddle cross the crystal in the ab plane at 0.40 eV, which is at best an upper limit. That figure doesn't count as a value. Halfway along, and roughly relaxed by the potential in the smaller cell, 2 hops whose saddles weren't reached lie at 0.17 eV and 0.19 eV. The search broke down there, so that is no result. Every barrier, place, length and energy here, but the perfect crystal's, comes from structures that the learned potential relaxed and DFT didn't. Fixed settings of the search for hops, unless a run says otherwise: BFGS relaxes the defect's forms to 0.015 eV/Å or for 150 steps, whichever comes first. A band starts with 5 to 9 images between its ends, and has springs of 1 eV/Å² and the improved tangent. FIRE moves it to 0.3 eV/Å or for 25 steps, and then, with its top image climbing and looser limits for the others, to 0.04 eV/Å or for 80 steps. A band that passes a resting place is split there. A top image that hasn't settled is then moved on its own, by BFGS. A hop is given up if its ends relax to other places, if over 0.12 eV/Å is left on its top image, or if an atom jumps over 2.2 Å between images. In a larger cell BFGS relaxes each form and saddle to 0.01 eV/Å or for 110 steps, with a saddle kept from moving along its band. Any band still running 120 minutes into the search is stopped, and so is any relaxation at 180 minutes. Within one search, any second potential only recalculates the energies, with no atom moved, and its figures aren't given here."]}, "run_times": {"this_calculation": ["The learned potential PET-MAD, relaxations and nudged elastic bands for an interstitial's hops (81 atoms, at least 15 paths, minima and saddles relaxed again with 321 atoms): 2.0 h on 16 vCPUs (AMD EPYC).", "The learned potential PET-OMat, relaxations and nudged elastic bands for an interstitial's hops (81 atoms, at least 23 paths, minima and saddles relaxed again with 321 atoms): 50 min on 16 vCPUs (AMD EPYC).", "Together these used 45 vCPU-hours."]}}